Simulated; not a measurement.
{"formula": "BaIrF6", "space_group": "R-3", "property": "vacancy", "of": {"defect": "F vacancy", "charge": 0}, "method": {"name": "r²SCAN supercell, relaxed in a fixed cell", "program": "dft", "known_error": "In 25 pure metals the vacancy's energy was 0.3 eV from the measured one on average and up to 1.1 eV off, and five vacancies other than O's in compounds with a gap were 0.2 to 1.1 eV too low; no alloy or metallic compound was checked, and of magnetic compounds only two oxides, whose O vacancies were 0.3 and 0.9 eV too high."}, "notes": ["It is in a ferromagnetic supercell of 64 atoms that repeats every 10.0 Å.", "In the compound the chemical potential of F is at most its element's, and wherever it is lower, the vacancy costs less by as much.", "Only the neutral defect was calculated, though in a crystal with a gap a charged one may cost less.", "The values leave out spin–orbit coupling.", "The remaining notes are on the crystal's structure and ground state.", "With spin–orbit coupling a gap in r²SCAN is usually too narrow, so it needn't be nearer the real one than the gap without.", "The magnetic orders were compared without spin–orbit coupling, which is strong on Ir, and can change which is lowest.", "r²SCAN can choose the wrong magnetic order, or give one to a crystal that really has none."], "caution": "The crystal's structure or ground state is in some doubt; see the notes after the results.", "structure": {"cell": {"a": 7.387, "c": 7.267}, "sites": [["Ba", "3a", 0, 0, 0], ["Ir", "3b", 0, 0, 0.5], ["F", "18f", 0.068, 0.2318, 0.6664]], "relaxed_in": "r²SCAN", "starting_structure": "a measured one from the Crystallography Open Database"}, "values": {"formation_energy_with_its_atom_put_in_its_element_eV": 4.12, "the_same_with_no_atom_moved_eV": 4.4, "element_as": "F₂ molecules", "change_of_net_moment_muB": -1.0}, "ground_state": {"method": "r²SCAN", "program": "dft", "energy_above_hull_meV_per_atom": 0, "magnetic_order": "ferromagnetic", "kind_of_order_is_decided_in_this_method": false}, "notes_on_the_results": {"notes": ["A magnetic order or a slight distortion makes its F atoms unlike, and this is the cheapest that was calculated.", "Relaxing moves the nearest atom, Ir, by under 0.01 Å.", "The crystal's gap in r²SCAN is 0.58 eV, and the vacancy leaves 2.0 electrons in it, about 0.4 eV above the valence band (from 0.2 to 0.6 eV in this cell). In so small a cell, the vacancy's energy can lie 0.5 eV from a lone one's.", "A learned potential (PET-OMat) gave DFT its first guesses, and found no other low minimum by pushing the atoms around this vacancy. Also relaxed: another F from the undistorted crystal, 0.03 eV higher (its largest move is F's 0.26 Å and its highest filled level lies about 0.5 eV above the valence band); a third F, 0.08 eV higher (its largest move is F's 0.24 Å and its highest filled level lies about 0.5 eV above the valence band); another F from its first guess, 0.11 eV higher (its largest move is F's 1.72 Å, its shortest new contact is F–Ir at 2.20 Å and its highest filled level lies about 0.5 eV above the valence band).", "The remaining notes are on the crystal's structure and ground state.", "Learned potentials relaxed some other structures of this formula and put them higher, and DFT didn't calculate them, so one may still be lower.", "The magnetic order is undecided, since the lowest states are too close to rank with confidence.", "A distortion to a lower symmetry strains the crystal by up to 2.4% and shifts atoms by up to 0.02 Å, which is averaged out in the structure that is given.", "Without a U, the gap in r²SCAN of a compound with moments on an open d shell can be several times too narrow."]}, "run_times": {"this_property": ["The learned potential PET-OMat, relaxations of a supercell with a vacancy (63 atoms, 3 defect positions): 80 s on 16 vCPUs (Intel Xeon).", "r²SCAN relaxation in a fixed cell, 6 runs (12 k-points, spin-polarised): from 1.9 min (63 atoms, 6 steps) to 5.2 min (63 atoms, 12 steps) on 16 vCPUs (AMD EPYC), summing to 17 min.", "r²SCAN single point, 19 runs (spin-polarised): from 19 s (8 atoms, 384 k-points) to 6.1 min (63 atoms, 48 k-points) on 16 vCPUs (AMD EPYC), summing to 45 min.", "r²SCAN single point (8 atoms, 96 k-points, spin-polarised): 13 s on 4 vCPUs (AMD EPYC).", "Together these used 17 vCPU-hours.", "Its runs, timed or not, include those on the perfect crystal, but not any shared ones behind its element's energy."]}}